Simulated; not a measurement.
{"formula": "NaTl2In3Cl6", "space_group": "C2/m", "property": "refractive index and optical absorption", "method": {"name": "r²SCAN+rVV10 by independent particles, moved to HSE06's gap, without excitons, local fields, phonons or spin–orbit coupling", "program": "dft", "known_error": "In our tests on 54 crystals with direct gaps over 1.2 eV, it missed the refractive index measured below the gap by 3% on average, while Abbe numbers were about a quarter too high, and absorption near the edge was often only half the measured."}, "notes": ["If p, d or f levels of Tl form a band edge, spin–orbit coupling mixes them, which can shrink the spread between polarisations.", "The onsets share the error of HSE06's gap. In our tests on 150 semiconductors to which it gave 1 to 4 eV, HSE06 missed the measured gap by 0.3 eV on average, and was up to about 1 eV too narrow in ionic ones.", "In our tests on five halides of Tl or Pb, HSE06's gap with the coupling was 0.4 to 1.0 eV narrower than the measured one.", "Coordinates of k are in the reciprocal axes of the conventional cell.", "The remaining notes are on the crystal's structure and ground state.", "Without spin–orbit coupling, the gap in r²SCAN+rVV10 of a halide of Tl or Pb is typically about 10% too narrow."], "caution": "Some of these results are doubtful; see the notes after them.", "values": {"refractive_index_at_long_wavelengths": 2.27, "electronic_permittivity": 5.15, "refractive_index_at_589_nm": 2.53, "refractive_index_at_589_nm_by_polarisation": {"at 46° from a": 2.32, "at 33° from c": 2.4, "along b": 2.84}, "birefringence_at_long_wavelengths": 0.234, "birefringence_at_589_nm": 0.52, "abbe_number": null, "onset_of_direct_absorption_at_1_per_μm_eV": 2.34, "onset_above_band_gap_eV": 0.27, "onset_of_direct_absorption_at_10_per_μm_eV": 2.81, "direct_absorption_at_589_nm_per_μm": 0, "efficiency_of_an_ideal_solar_cell_0.5_μm_thick_by_direct_absorption_percent": 13.5}, "structure": {"cell": {"a": 7.983, "b": 11.653, "c": 7.527, "beta": 103.17}, "sites": [["Na", "2a", 0, 0, 0], ["Tl", "4g", 0, 0.3499, 0], ["In", "2d", 0, 0.5, 0.5], ["In", "4h", 0, 0.1911, 0.5], ["Cl", "4i", 0.1919, 0, 0.6978], ["Cl", "8j", 0.2034, 0.1574, 0.2079]], "relaxed_in": "r²SCAN+rVV10", "starting_structure": "a calculated one from the Alexandria database"}, "ground_state": {"method": "r²SCAN+rVV10", "program": "dft", "energy_above_hull_meV_per_atom": 67, "magnetic_order": "none"}, "notes_on_the_results": {"notes": ["Every transition is moved up by 0.38 eV, which makes the least direct gap 2.33 eV, as in HSE06. The band gap in HSE06 is 2.07 eV, and without phonons nothing is absorbed between the two.", "The transition across r²SCAN+rVV10's least direct gap, at the zone-boundary point k = (0.5, 0.5, −0.5), is allowed: its Kane energy 2|p|²/m is 2.32 eV, as a mean over polarisations.", "Some polarisation reaches 1 per μm at 2.33 eV, and at 2.83 eV all of them do, a spread of 0.50 eV. The first polarisation lies along b and the last perpendicular to the bc plane, 90° apart.", "Up to 9 eV, the mean ε₂, smoothed by 0.1 eV, has peaks of 4.4 at 3.2 eV, 4.0 at 4.3 eV and 6.7 at 5.8 eV.", "The mean index rises by 0.2918 from 656 to 486 nm, for an Abbe number of 5.2, which doesn't count, since the crystal absorbs at or near those wavelengths.", "Sunlight (AM1.5G) offers 13.1 mA/cm² above the band gap of 2.07 eV, of which a film 500 nm thick on a mirror, with no reflection at its front, absorbs 8.3 by direct transitions. With only the radiative loss of a perfect absorber with that gap, a film's efficiency would be 13.5%.", "Spin–orbit coupling, which is left out, narrows the least direct gap by 0.09 eV, and may move the onsets by as much."]}, "run_times": {"this_property": ["HSE06 single point with band energies (12 atoms, 30 k-points, bands at 4 k-points): 38 s on 16 vCPUs (Intel Xeon).", "r²SCAN+rVV10 single point with independent-particle optics (12 atoms, 60 k-points, 30-point k-mesh for the optics, 119 bands, k·p interpolation between the k-points): 80 s on 4 vCPUs (Intel Xeon).", "r²SCAN+rVV10 single point with independent-particle optics (12 atoms, 60 k-points, 1 k-point for the optics, 23 empty bands): 38 s on 4 vCPUs (Intel Xeon).", "Together these used 18 vCPU-minutes."]}}